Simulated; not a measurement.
{"formula": "Ag3CrSe4", "space_group": "P-43m", "property": "phonon spectrum", "method": {"name": "harmonic phonons by finite displacements in r²SCAN+rVV10", "program": "The DFT code for the forces and phonopy 4.13 for the interpolation, with our own scripts for the force constants and sums", "known_error": "In our tests on crystals that r²SCAN makes magnetic metals, the highest optical frequency at Γ, without any longitudinal shift, was typically 4% from the measured one and at worst 19% (12 crystals), but it gave a stable ferromagnet (hcp Co) a large imaginary mode in two programs."}, "notes": ["The force constants are from frozen waves at 4 distinct wavevectors, on a superlattice that is at least 12 Å across. The softest waves were calculated again with more k-points.", "The electrons are smeared by 0.15 eV, which weakens any anomaly that comes from the Fermi surface.", "The sums over the modes are given whether or not the crystal survives to each temperature, and leave out anharmonicity, thermal expansion, the electrons' part and the spins' part.", "The k-points can move a metal's low modes far: in our tests a denser mesh raised one by half in one metal, and made a large imaginary one real in another.", "An instability that the Fermi surface causes between the calculated wavevectors could be missed, as could a weak one to a uniform strain.", "The Debye temperature is that of a Debye spectrum with the same mean frequency, and can lie far from the usual one, which rests on the sound waves.", "The dispersion's lines are in the reciprocal axes of the conventional cell, and run from Γ up to the wave that doubles the primitive cell. A point with * is interpolated, which is least sure for the lowest branches, and can make a real mode imaginary.", "The remaining notes are on the crystal's structure and ground state.", "Without a U, r²SCAN+rVV10 can turn an insulating sulfide or selenide with moments into a metal, as r²SCAN did GaV₄S₈ in our tests, though most such metals had no gap in HSE06 either.", "r²SCAN+rVV10 can give a metal moments that are too large, or that the real one lacks, and can choose the wrong order."], "caution": "Some of these results are doubtful; see the notes after them.", "values": {"has_imaginary_modes": null, "highest_frequency_cm-1": 287, "optical_frequencies_at_gamma_cm-1": [19, 19, 19, 90, 90, 90, 109, 109, 109, 166, 166, 166, 173, 173, 186, 191, 191, 191, 283, 283, 283], "frequencies_at_zone_boundary_cm-1": {"M": [2, 22, 24, 24, 54, 54, 66, 90, 103, 104, 104, 112, 159, 164, 164, 170, 173, 173, 194, 194, 194, 279, 279, 287], "X": [3, 3, 18, 27, 27, 55, 85, 90, 90, 103, 110, 110, 162, 162, 168, 168, 172, 176, 193, 193, 196, 280, 284, 284], "R": [11, 11, 11, 54, 54, 54, 64, 64, 107, 107, 107, 120, 165, 165, 165, 177, 177, 177, 186, 194, 194, 279, 279, 279]}, "dispersion_cm-1": {"(ζ, 0, 0)": {"ζ = 0": [0, 0, 0, 19, 19, 19, 90, 90, 90, 109, 109, 109, 166, 166, 166, 173, 173, 186, 191, 191, 191, 283, 283, 283], "ζ = 1/8*": [5, 5, 18, 19, 20, 20, 90, 90, 90, 108, 109, 109, 166, 166, 167, 172, 172, 184, 192, 192, 193, 283, 283, 283], "ζ = 1/4*": [6, 6, 18, 23, 23, 35, 89, 90, 90, 106, 110, 110, 164, 164, 167, 170, 172, 181, 192, 192, 195, 282, 284, 284], "ζ = 3/8*": [5, 5, 18, 26, 26, 49, 87, 90, 90, 104, 110, 110, 162, 162, 167, 169, 172, 178, 193, 193, 196, 280, 284, 284], "ζ = 1/2": [3, 3, 18, 27, 27, 55, 85, 90, 90, 103, 110, 110, 162, 162, 168, 168, 172, 176, 193, 193, 196, 280, 284, 284]}, "(ζ, ζ, 0)": {"ζ = 0": [0, 0, 0, 19, 19, 19, 90, 90, 90, 109, 109, 109, 166, 166, 166, 173, 173, 186, 191, 191, 191, 283, 283, 283], "ζ = 1/8*": [8, 16, 18, 19, 21, 22, 89, 90, 91, 108, 109, 109, 165, 166, 166, 172, 172, 183, 192, 192, 193, 283, 283, 283], "ζ = 1/4*": [14, 15, 22, 23, 32, 38, 84, 90, 94, 105, 108, 110, 162, 165, 165, 171, 172, 177, 193, 193, 194, 281, 282, 285], "ζ = 3/8*": [9, 19, 24, 25, 46, 50, 74, 90, 99, 104, 107, 112, 160, 164, 164, 171, 173, 174, 194, 194, 194, 279, 280, 286], "ζ = 1/2": [2, 22, 24, 24, 54, 54, 66, 90, 103, 104, 104, 112, 159, 164, 164, 170, 173, 173, 194, 194, 194, 279, 279, 287]}, "(ζ, ζ, ζ)": {"ζ = 0": [0, 0, 0, 19, 19, 19, 90, 90, 90, 109, 109, 109, 166, 166, 166, 173, 173, 186, 191, 191, 191, 283, 283, 283], "ζ = 1/8*": [15, 15, 18, 22, 22, 23, 89, 89, 92, 108, 108, 110, 165, 165, 165, 172, 172, 181, 192, 192, 193, 283, 283, 283], "ζ = 1/4*": [15, 19, 19, 34, 34, 41, 84, 84, 98, 106, 106, 113, 163, 163, 164, 173, 173, 176, 193, 194, 194, 282, 282, 282], "ζ = 3/8*": [12, 16, 16, 46, 46, 51, 73, 73, 104, 106, 106, 118, 164, 164, 164, 175, 175, 175, 189, 194, 194, 280, 280, 280], "ζ = 1/2": [11, 11, 11, 54, 54, 54, 64, 64, 107, 107, 107, 120, 165, 165, 165, 177, 177, 177, 186, 194, 194, 279, 279, 279]}}, "density_of_states": {"bin_width_cm-1": 20, "percent_of_modes": [10, 10, 5, 3, 8, 14, 0, 0, 24, 13, 0, 0, 0, 3, 9]}, "mean_frequency_cm-1": 133, "mean_frequency_by_element_cm-1": {"Ag": 87, "Cr": 225, "Se": 144}, "debye_temperature_of_the_mean_frequency_K": 254, "widest_gap_cm-1": 83, "branch_groups": [{"branches": 6, "range_cm-1": [0, 55], "kinetic_energy_percent": {"Ag": 61, "Se": 36}}, {"branches": 6, "range_cm-1": [64, 120], "kinetic_energy_percent": {"Ag": 56, "Se": 33, "Cr": 11}}, {"branches": 9, "range_cm-1": [159, 196], "kinetic_energy_percent": {"Se": 78, "Ag": 22}}, {"branches": 3, "range_cm-1": [279, 287], "kinetic_energy_percent": {"Cr": 71, "Se": 28}}], "zero_point_energy_meV_per_atom": 24.7, "vibrational_free_energy_meV_per_atom": {"50 K": 22, "100 K": 14, "200 K": -16, "298 K": -57, "600 K": -225, "1000 K": -508}, "vibrational_entropy_J_per_K_mol_atoms": {"50 K": 10.9, "100 K": 20.9, "200 K": 35.1, "298 K": 44.4, "600 K": 61.5, "1000 K": 74.1}, "isochoric_heat_capacity_J_per_K_mol_atoms": {"50 K": 10.8, "100 K": 18.0, "200 K": 22.6, "298 K": 23.8, "600 K": 24.7, "1000 K": 24.8}, "isochoric_specific_heat_at_298_K_J_per_g_K": 0.276, "mean_on_site_force_constant_N_per_m": {"Ag": 73, "Cr": 180, "Se": 119}, "rms_displacement_along_one_axis_at_298_K_Å": null, "rms_displacement_along_one_axis_at_0_K_Å": null}, "structure": {"cell": {"a": 6.131}, "sites": [["Ag", "3c", 0, 0.5, 0.5], ["Cr", "1b", 0.5, 0.5, 0.5], ["Se", "4e", 0.2761, 0.2761, 0.2761]], "relaxed_in": "r²SCAN+rVV10", "starting_structure": "a calculated one, made by putting other elements into a structure from the Materials Project or the Crystallography Open Database and relaxing it with the learned potential PET-OMat"}, "ground_state": {"method": "r²SCAN+rVV10", "program": "dft", "energy_above_hull_meV_per_atom": 203, "magnetic_order": "ferromagnetic", "kind_of_order_is_decided_in_this_method": false}, "notes_on_the_results": {"notes": ["The mode of 2 cm⁻¹ at M is within the calculation's noise of zero, and so might be imaginary.", "The zone's boundary is listed only where a wave doubles the cell. The softest mode there has 69% of its kinetic energy on Ag and 31% on Se. Ag moves furthest.", "A mode at Γ or on the zone's boundary is too soft, beside the calculation's noise, to be sure of its frequency or that it's real, so the displacements are unsettled and may be far off, and the sums at 50 to 200 K are less sure than the rest.", "The forces are those of its calculated ferromagnetic order at 0 K.", "The remaining notes are on the crystal's structure and ground state.", "The magnetic order is undecided, since the orders that were compared may have ended in different structures or states."]}, "run_times": {"this_property": ["r²SCAN+rVV10 single point (8 atoms, 432 k-points, spin-polarised): 46 s on 4 vCPUs (AMD EPYC).", "r²SCAN+rVV10 single point, 27 runs (spin-polarised): from 33 s (8 atoms, 1,024 k-points) to 4.0 min (16 atoms, 8×8×8 k-mesh) on 16 vCPUs (AMD EPYC), summing to 67 min.", "phonopy, phonon spectrum and thermal properties from given force constants (8 atoms): 2 s on 4 vCPUs (AMD EPYC).", "phonopy, phonon density of states from given force constants (8 atoms): 2 s on 4 vCPUs (AMD EPYC).", "phonopy, phonon dispersion from given force constants (8 atoms): 2 s on 4 vCPUs (AMD EPYC).", "Together these used 18 vCPU-hours."]}}